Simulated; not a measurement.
{"formula": "Pu2I5", "space_group": "C2/c", "property": "plasma frequency and Fermi velocity", "method": {"name": "r²SCAN+U (U = 1 eV on Pu)", "program": "The DFT code and BoltzTraP2 26.3.1", "known_error": "In our tests on 28 metals, its plasma frequencies missed the measured ones by 13% in the median and were mostly too high, most of all in the magnets Fe and FeSn, at 1.7 and 2.6 times the measured."}, "notes": ["BoltzTraP2 interpolated the bands from 321 irreducible k-points. The sums over the Fermi surface are at 300 K, without spin–orbit coupling. The plasma frequency is Drude's, unscreened. All electrons are taken to have one mean free path λ, which isn't calculated. Correlations that make electrons heavier are left out.", "In reality an actinide's 5f bands are much changed by spin–orbit coupling and by correlation, which are left out, so these figures are only a rough guide wherever those bands reach the Fermi level.", "These figures depend on the U, and this method can leave a real Mott insulator metallic.", "These are the figures of the magnetic order that is given, and can change much with that order.", "The remaining notes are on the crystal's structure and ground state.", "In our tests, r²SCAN+U put plutonium's dihalides, Pu₂Cl₅ and Pu₂Br₅ 40 to 110 meV per atom below mixtures of the metal and the trihalide. That is doubtful, since a study of the phase diagram of Pu and PuCl₃ found no lower chloride (Los Alamos report LADC-5728).", "The ground state's moments on plutonium are the spins alone, without the orbital moments that spin–orbit coupling brings. The real moments on plutonium, and their order, may be quite different, and in many such metals they vanish.", "r²SCAN+U can choose the wrong magnetic order, or give one to a crystal that really has none."], "caution": "Some of these results are doubtful; see the notes after them.", "values": {"plasma_frequency_eV": 0.27, "rms_fermi_velocity_1e5_m_per_s": 0.31, "resistivity_times_mean_free_path_1e-16_ohm_m2": 230, "lowest_plasma_frequency_eV": 0.15, "highest_plasma_frequency_eV": 0.39, "resistivity_times_mean_free_path_along_best_axis_1e-16_ohm_m2": 122, "resistivity_times_mean_free_path_along_worst_axis_1e-16_ohm_m2": 583, "spin_polarisation_of_current_percent": 100}, "structure": {"cell": {"a": 17.668, "b": 7.477, "c": 8.297, "beta": 96.93}, "sites": [["Pu", "8f", 0.1139, 0.2226, 0.0853], ["I", "4e", 0, 0.9311, 0.25], ["I", "8f", 0.0886, 0.3854, 0.4284], ["I", "8f", 0.2176, 0.0879, 0.8142]], "relaxed_in": "r²SCAN+U (U = 1 eV on Pu)", "starting_structure": "a calculated one from the Alexandria database"}, "ground_state": {"method": "r²SCAN+U", "program": "dft", "energy_above_hull_meV_per_atom": 29, "magnetic_order": "ferromagnetic", "kind_of_order_is_decided_in_this_method": false}, "notes_on_the_results": {"notes": ["The plasma frequency is 0.39 eV at 6° from a, 0.21 at 6° from the normal to the ab plane and 0.15 along b, with a root mean square of 0.27.", "The resistivity times λ is 122 × 10⁻¹⁶ Ω m² at 6° from a, 320 at 6° from the normal to the ab plane and 583 along b, with a harmonic mean of 230.", "The mean plasma frequency is 0.27 eV for the majority spin and 0.00 eV for the minority spin, which add in squares. In these sums the two spins have 1.14 and 0.00 states per eV and atom. With one relaxation time, the current's spin polarisation is 100%, in favour of the majority spin.", "A plasma frequency under 0.2 eV may be mostly the k-mesh's noise.", "The remaining notes are on the crystal's structure and ground state.", "The crystal lies 29 meV per atom above another structure of this formula, one built by analogy with a form of Pr₂I₅, in space group P2_1/m.", "The magnetic order is undecided, since the lowest states are too close to rank with confidence.", "The crystal comes out as a metal with its U, which suits insulators: a U favours moments, and an order of charges or orbitals that would open a gap can be missed."]}, "run_times": {"this_property": ["r²SCAN+U single point with band energies, 5 runs (14 atoms, 192 k-points, spin-polarised): from 5.0 min (bands at 50 k-points) to 9.9 min (bands at 320 k-points) on 16 vCPUs, summing to 34 min.", "BoltzTraP2, band interpolation and Boltzmann transport, 3 runs (14 atoms, 4 bands): from 2 s (50 irreducible k-points) to 2 s (321 irreducible k-points) on 4 vCPUs (AMD EPYC), summing to 6 s.", "Together these used 9.2 vCPU-hours."]}}